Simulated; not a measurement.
{"formula": "Ag2MgMn2O6", "space_group": "R-3", "property": "band gap and magnetic moments under pressure", "method": {"name": "r²SCAN+U (U = 1.7 eV on Mn), from cells of slightly less and more volume with the shape and atoms relaxed, at 0 K", "program": "dft", "known_error": "In our tests of r²SCAN on nine mostly stiff crystals without moments, the gap's dE/d ln V was on average 1.0 eV from the measured one and its dE/dP 7 meV per GPa, though a soft crystal's error per GPa can be many times that, and those tests say nothing of a magnet's slopes."}, "notes": ["The remaining notes are on the crystal's structure and ground state.", "In our tests on oxides, the gap in r²SCAN with a U missed measured ones by 0.5 eV on average, and was about as often too wide as too narrow.", "r²SCAN+U can choose the wrong magnetic order, or give one to a crystal that really has none."], "caution": "Some of these results are doubtful; see the notes after them.", "structure": {"cell": {"a": 5.018, "c": 17.422}, "sites": [["Ag", "6c", 0, 0, 0.1646], ["Mg", "3a", 0, 0, 0], ["Mn", "6c", 0, 0, 0.3368], ["O", "18f", 0.0059, 0.3561, 0.9416]], "relaxed_in": "r²SCAN+U (U = 1.7 eV on Mn)", "starting_structure": "a calculated one from the Materials Project"}, "values": {"gap_slope_with_pressure_meV_per_GPa": 1.4, "gap_slope_with_log_volume_eV": -0.17, "least_direct_gap_slope_with_log_volume_eV": -0.3, "log_moment_slope_with_log_volume": 0.38, "hydrostatic_bulk_modulus_GPa": 121}, "ground_state": {"method": "r²SCAN+U", "program": "dft", "energy_above_hull_meV_per_atom": 42, "band_gap_eV": 1.56, "magnetic_order": "ferromagnetic", "kind_of_order_is_decided_in_this_method": false}, "notes_on_the_results": {"notes": ["With 2% less and more volume (steps of 0.02 in ln V), and the shape and atoms relaxed, in the same magnetic order, the pressure changes by +2.54 and −2.29 GPa, which is a bulk modulus of 121 GPa. Each 1% of volume changes a by 0.27% and c by 0.47%.", "The r²SCAN+U gap changes by +2 meV when squeezed and by −4 meV when stretched, so dE/d ln V is −0.17 eV and dE/dP is 1.4 meV per GPa.", "The least direct gap changes by +4 meV when squeezed and by −8 meV when stretched, so its dE/d ln V is −0.30 eV and its dE/dP is 2.5 meV per GPa. The two sides differ, so that slope is rough.", "The integral of the spin density's size, which is 0.62 μB per atom, changes by −0.75% when squeezed and by +0.78% when stretched, so d ln m/d ln V is 0.38. The net moment doesn't change.", "In this method a strain lowers the structure's energy, so it is mechanically unstable, and these results are for it with its symmetry kept.", "A slope of under 1 eV in the volume is within the method's error, so even its sign is unsure.", "The remaining notes are on the crystal's structure and ground state.", "Learned potentials relaxed some other structures of this formula and put them higher, and DFT didn't calculate them, so one may still be lower.", "The magnetic order is undecided, since the lowest states are too close to rank with confidence.", "The gap depends on the order: in r²SCAN+U and on the same k-points, another state, with opposed spins and no net moment, has a gap that is 0.15 eV wider."]}, "run_times": {"this_property": ["r²SCAN+U relaxation in a fixed cell, 5 runs (11 atoms, 320 k-points, spin-polarised): from 14 s (2 steps) to 28 s (4 steps) on 16 vCPUs (Intel Xeon), summing to 1.7 min.", "r²SCAN+U single point with band energies, 3 runs (11 atoms, 320 k-points, bands at 56 k-points, spin-polarised): 8 to 21 s each on 16 vCPUs, summing to 40 s.", "Together these used 38 vCPU-minutes."]}}